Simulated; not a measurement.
{"formula": "Sc3Te", "space_group": "P2_1/m", "property": "magnetic ground state among collinear orders", "method": {"name": "r²SCAN", "program": "dft", "known_error": "On metals with no moment on V to Ni or in an f shell in our tests, it told rightly whether a magnet has a net moment or is an antiferromagnet in 4 of 7, gave moments to 7 of 18 that have no magnetic order, and made weak magnets' moments several times too large. Its competing phases and elements may have used any of our builds. Put on one zero, their energies agreed within 0.13 meV per atom in nine of ten, but about one magnetic run in fifty ended in another state."}, "notes": ["The moments are spins alone, and a site's is that within a sphere whose radius is about 0.4 of its atom's shortest bond.", "A label such as Sc1 counts that element's sites, in the structure's order.", "The values with spin–orbit coupling rest on a further run, with no atom moved and the spins started along c. All the others leave it out."], "caution": "Some of these results are doubtful; see the notes after them.", "structure": {"cell": {"a": 6.69, "b": 3.82, "c": 7.686, "beta": 97.14}, "sites": [["Sc", "2e", 0.0936, 0.25, 0.3696], ["Sc", "2e", 0.1653, 0.25, 0.9129], ["Sc", "2e", 0.6233, 0.25, 0.3848], ["Te", "2e", 0.6651, 0.25, 0.8081]], "relaxed_in": "r²SCAN", "starting_structure": "a calculated one from the Alexandria database"}, "values": {"magnetic_order": "antiferromagnetic", "kind_of_order_is_decided_in_this_method": true, "net_moment_μB_per_formula_unit": 0.0, "site_moments_μB": {"Sc1": [0.26, -0.26], "Sc2": [0.24, -0.24], "Sc3": [0.13, -0.13]}, "with_spin_orbit": {"sizes_of_spin_moments_μB": {"Sc": {"from": 0.13, "to": 0.26}}}, "without_it_on_the_same_k_points": {"sizes_of_spin_moments_μB": {"Sc": {"from": 0.13, "to": 0.26}}}, "list_of_orders": [{"order": "the ground state's order (spins opposed in all of the Sc3–Sc3 pairs at 3.20 Å, all of the Sc1–Sc2 pairs at 3.23 Å, none of the Sc2–Sc3 pairs at 4.45 Å, all at 5.73 Å, none at 5.81 Å, none of the Sc1–Sc1 pairs at 5.98 Å, all of the Sc2–Sc2 pairs at 6.69 Å and none at 6.73 Å)", "energy_meV_per_magnetic_atom": -1.6}, {"order": "spins opposed in all of the Sc1–Sc2 pairs at 3.23 Å, none of the Sc1–Sc1 pairs at 5.98 Å, none of the Sc2–Sc2 pairs at 6.69 Å and none at 6.73 Å", "energy_meV_per_magnetic_atom": 0}, {"order": "spins opposed in all of the Sc3–Sc3 pairs at 3.20 Å, none of the Sc2–Sc3 pairs at 4.45 Å, all at 5.73 Å, none at 5.81 Å, none of the Sc2–Sc2 pairs at 6.69 Å and all at 6.73 Å", "energy_meV_per_magnetic_atom": 3.0}, {"order": "spins opposed in none of the Sc3–Sc3 pairs at 3.20 Å, all of the Sc2–Sc3 pairs at 4.45 Å, all at 5.73 Å, all at 5.81 Å, all of the Sc2–Sc2 pairs at 6.69 Å and all at 6.73 Å", "energy_meV_per_magnetic_atom": 3.1}]}, "ground_state": {"method": "r²SCAN", "program": "dft", "energy_above_hull_meV_per_atom": 99}, "notes_on_the_results": {"notes": ["By their coarse meshes of k-points, the list's energies can be several meV off.", "Another structure of this formula, one from Alexandria in space group Cmcm, lies 79 meV per atom below the crystal.", "Spins are parallel out to 3.16 Å, and opposed in all of the Sc3–Sc3 pairs at 3.20 Å and in all of the Sc1–Sc2 pairs at 3.23 Å. The pairs that Te bridges at over 140° are Sc–Te–Sc at 5.86 Å (159°), all parallel; and Sc–Te–Sc at 6.69 Å (153°), all opposed. DFT often gives a metal weak moments that the real one lacks, so this one's may not be real.", "This is the lowest state found from 26 collinear starts. The list's distances and energies, per Sc, are from rougher runs with fewer k-points, on the structure relaxed from parallel spins. With the full k-points, and relaxed only where that promised a gain, this state lies 1.9 meV per Sc below the state that parallel spins led to. Relaxing this order promised next to no gain, so its structure is the one to which the parallel start relaxed. Some spins of a parallel start turned over by themselves, so there is no relaxed parallel state to compare with. The list leaves out further states, from +4.4 up."]}}